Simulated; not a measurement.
{"material": "amorphous Nb₀.₆Sc₀.₄O₁.₈N₀.₂ on InAs", "family": "amorphous insulators on silicon, germanium and other cubic channels", "design": {"channel": "InAs", "host": "Nb", "guest": "Sc", "share": 0.4, "nitrogen": 0.1}, "what": "band alignment of amorphous Nb₀.₆Sc₀.₄O₁.₈N₀.₂ and InAs(001), as the mean of 10 stacks", "method": "A stack is periodic, with two abrupt interfaces on InAs(001), and has no native oxide, interlayer, hydrogen or fixed charge. Both of the channel's faces end in In. The insulator has just enough extra anions to take the electrons of the faces' cut bonds. The insulator was melted and quenched between the faces by the learned potential PET-MAD, with every mass set to 25 u, under restraints that keep the channel whole, its back bonds free of anions, the anions apart and the film unpolarised. Then r²SCAN relaxed it for up to about eight steps at one k-point, with the channel's inner planes held, and lined up the two sides by the potentials at their atoms. The insulator's edges are medians over 6 cells of the glass alone, which PET-MAD quenched and r²SCAN relaxed. They are from PBE0 with 1/ε∞ of exact exchange, in one snapshot of PET-MAD's zero-point and 300 K vibrations. The channel's edges are HSE06's at r²SCAN's lattice, with the valence edge raised as spin–orbit coupling raises r²SCAN's. The code is our DFT code, but for the channel's lattice and spin–orbit shift and the glass's ε∞, which are VASP's. The optical permittivity is from r²SCAN in VASP.", "check_against_measurements": {"summary": "This method failed its check, against internal photoemission from one group on 12 channels and photoemission from seven groups on silicon. Between channels, a change in the insulator's conduction edge over the channel's valence edge was 0.68 eV off (root mean square), where 0.5 was allowed and predicting no change gives 0.70. A change of insulator was 0.69 eV off for electrons, against 0.64, and 0.87 for holes, against 0.92. Without silica, both were about twice as far off as predicting no change. Against internal photoemission, the conduction edges of insulators other than silica lay 0.5 eV too low on silicon, on average, and 0.5 eV too high on germanium. Barriers for holes were 0.7 eV too high on average, and Al₂O₃'s and HfO₂'s on silicon 0.9 to 2.3 eV too high. Nine of the alloy channels weren't compared, SiGe among them. The channel's gap, which the barrier for electrons subtracts, is unchecked, as are the density, the permittivity and the bonds.", "properties": {}}, "caveats": ["The potential feels no long-range field, and it sets where the ions near the interface end up, and so the interface's dipole. Melting eight pairs again in r²SCAN moved their mean barriers by up to 0.7 eV, and the standard errors leave that out.", "A stack has a gap if r²SCAN gives it over 0.3 eV at its one k-point. The others are averaged in, and the mean is unsound if they are the majority.", "By our own rule, a cell is partly crystallised if its cations' strongest Bragg peak is over half a perfect crystal's. Glassy ones have 0.15 to 0.4 of it, and some lie between.", "The hybrid's gaps of these glasses can miss those of real films by about 2 eV either way. Silica's is 9.9 eV against a measured 8.9 (Afanas'ev and Stesmans, 2000)."], "percent_of_stacks_with_a_gap": 100.0, "channel_gap_ev": 0.236, "values": {"electron_barrier_ev": 2.136, "hole_barrier_ev": 2.397, "insulator_gap_ev": 4.768}, "standard_errors_of_sampling": {"electron_barrier_ev": 0.121, "hole_barrier_ev": 0.134, "insulator_gap_ev": 0.206}, "standard_deviation_between_stacks_ev": 0.219, "with_the_glass_edges_from": {"r2scan": {"electron_barrier_ev": 1.433, "hole_barrier_ev": 1.518}, "hse06": {"electron_barrier_ev": 1.776, "hole_barrier_ev": 2.114}, "dielectric_dependent_pbe0_at_rest": {"electron_barrier_ev": 2.116, "hole_barrier_ev": 2.492}}, "partly_crystallised_but_counted_with_the_rest": {"stacks": "0 of 10", "cells_of_the_glass": "0 of 6"}, "definitions": "The barrier for holes is the channel's valence edge less the insulator's, and that for electrons is the insulator's conduction edge less the channel's. By our own rule, the glass's valence edge passes over one filled level for every 20 anions, which in oxides usually puts it 0.2 to 0.7 eV under the highest, and with nitrogen can put it further. Its conduction edge passes over up to as many empty levels that are spread over fewer than ten atoms.", "run_times": ["r²SCAN and HSE06 on the channel's crystal in our DFT code (8 atoms): 52 s on 16 vCPUs (AMD EPYC).", "melt, quench and vibrations of the glass with PET-MAD, 6 runs (105 atoms): 1,361 to 3,015 s each on 4 vCPUs (AMD EPYC, Intel Xeon).", "r²SCAN relaxation of the glass in our DFT code, 6 runs (105 atoms): 196 to 977 s each on 16 vCPUs (AMD EPYC, Intel Xeon).", "levels of the glass in our DFT code, once with HSE06 and twice with dielectric-dependent PBE0, 6 runs (105 atoms): 303 to 821 s each on 16 vCPUs (AMD EPYC, Intel Xeon).", "melt and quench of the insulator on the channel with PET-MAD, 10 runs (249 atoms): 720 to 1,982 s each on 16 vCPUs (AMD EPYC, Intel Xeon).", "r²SCAN relaxation of the stack in our DFT code, 10 runs (249 atoms): 350 to 1,482 s each on 16 vCPUs (AMD EPYC, Intel Xeon)."]}